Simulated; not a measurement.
{"formula": "LaPO4", "space_group": "P2_1/c", "property": "the elastic constants, and the bulk, shear and Young's moduli", "method": {"name": "small strains, starting from the crystal as relaxed in AM05", "program": "VASP 6.6.1", "run_in": "AM05", "as_run": ["VASP strained the relaxed crystal, in AM05."], "by_quantity": ["bulk modulus: AM05, Hill's mean"], "in_general": "The cell is strained slightly along each independent direction, its atoms are relaxed, and the elastic constants are read from the stresses, in the ground state's own method and magnetic order. The moduli are Hill's means for a dense polycrystal at 0 K. They say how a perfect crystal gives at first, and nothing of when it yields or breaks. Our DFT code, VASP or ABINIT gives the forces and stresses, and our own scripts fit the constants to them. Outside our DFT code they also relax the atoms, and they correct VASP's stress for its cutoff."}, "notes": ["VASP strained the relaxed crystal, in AM05."], "values": {"bulk_modulus_in_GPa": 107, "shear_modulus_in_GPa": 50, "Young's_modulus_in_GPa": 130}, "structure": {"cell": {"a": 6.474, "b": 7.093, "c": 8.25, "beta": 125.96}, "sites": [["La", "4e", 0.1854, 0.1589, 0.2845], ["P", "4e", 0.3064, 0.6625, 0.1953], ["O", "4e", 0.1145, 0.6702, 0.618], ["O", "4e", 0.1915, 0.506, 0.2503], ["O", "4e", 0.3335, 0.6045, 0.0278], ["O", "4e", 0.4193, 0.214, 0.1283]], "relaxed_in": "AM05", "starting_structure": "a measured one from the Crystallography Open Database"}, "notes_on_the_results": {"notes": ["Elastic constants in GPa (atoms relaxed under strains of about 1%, x along a and y in the plane of a and b): C₁₁ = 237, C₁₂ = 70.7, C₁₃ = 69.1, C₂₂ = 185, C₂₃ = 65.0, C₃₃ = 160, C₄₄ = 44.3, C₅₅ = 44.7, C₆₆ = 45.1, C₁₅ = −3.1, C₂₅ = −16.1, C₃₅ = −15.1, C₄₆ = −11.0.", "A polycrystal, by Hill's mean: bulk modulus 107 GPa, shear modulus 49.9 GPa, Young's modulus 130 GPa, Poisson's ratio 0.30."]}, "run_times": {"this_calculation": ["The learned potential PET-OMat, finite-difference Hessian to precondition DFT's relaxation, 9 runs (24 atoms): 10 to 18 s each on 4 vCPUs, summing to 2.0 min.", "VASP, AM05 relaxation in a fixed cell for the elastic constants, 9 runs (24 atoms, 60 k-points): from 3.4 min (2 steps) to 14 min (3 steps) on 32 vCPUs, summing to 58 min.", "Together these used 31 vCPU-hours."]}}